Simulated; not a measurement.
{"formula": "NaBaPdH3", "space_group": "P6_3/mmc", "property": "Bader charges", "method": {"name": "r²SCAN, with Bader's analysis of the density", "program": "our DFT code", "known_error": "In our tests on over 100 crystals, our DFT code's and VASP's mean charges of an element differed by 0.01 e in the median, and by about 0.3 e at most, in perchlorates, where our DFT code's match a calculation with all the electrons."}, "notes": ["A Bader charge is not an oxidation state: in a salt it's usually smaller, and in an alloy it also counts how the atoms share the space.", "Our own script averages the atoms' charges, and gives any maximum of the density on a bond between two like atoms of a non-metal or metalloid to those atoms.", "The remaining notes are on the crystal's structure and ground state.", "The gap in r²SCAN is typically 20 to 30% too narrow, by our tests."], "structure": {"cell": {"a": 6.066, "c": 6.055}, "sites": [["Na", "2a", 0, 0, 0], ["Ba", "2c", "1/3", "2/3", 0.25], ["Pd", "2d", "1/3", "2/3", 0.75], ["H", "6h", 0.8312, 0.6624, 0.25]], "relaxed_in": "r²SCAN", "starting_structure": "a measured one from the Crystallography Open Database"}, "values": {"mean_charges_e": {"Na": 0.82, "Ba": 1.34, "Pd": -0.54, "H": -0.54}, "mean_basin_volumes_Å3": {"Na": 9.6, "Ba": 27.7, "Pd": 25.7, "H": 11.2}}, "ground_state": {"method": "r²SCAN", "program": "our DFT code", "energy_above_hull_meV_per_atom": 0, "magnetic_order": "none"}, "run_times": {"this_property": ["Our DFT code, r²SCAN single point with Bader charges (12 atoms, 6×6×6 k-mesh): 11 s on 4 vCPUs (AMD EPYC)."]}}